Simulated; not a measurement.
{"material": "C2/m NbAs₂(001) on Pm-3m Ba₃SnO(110)", "family": "joints between two conductors", "design": {"substrate": "Ba3SnO", "film": "NbAs2", "fit": 1}, "method": "One abrupt interface between two stoichiometric slabs in vacuum, at 0 K, with the film strained to the substrate. Indices are on the axes of each space group's standard setting. Each crystal was relaxed beforehand in r²SCAN+rVV10 in VASP. The learned potential PET-MAD ranked its faces and endings, and with D3 chose the arrangement, and but for magnetic metals and some other magnets set the film's thinning and inner displacements and each slab's far face, which DFT holds as they are. r²SCAN+rVV10 in our DFT code (PAW, 480 eV, dipole correction) relaxed up to 6 Å on each side of the interface, and the same atoms of each slab alone, for up to three pairs of endings. The values are those of the pair with the highest work of separation less the cost of its two cuts, which is the potential's less what the bare slabs gain in DFT.", "check_against_measurements": {"summary": "The works were compared with published values for 30 pairs. The 6 pairs of solid elements, whose values rest on estimated surface energies, were 0.27 J/m² off (root mean square), but the 24 of a metal on a carbide, nitride or boride, mostly measured as liquid drops and then raised by 28% (the median by which the solid metals' calculated surface energies exceed their liquids' measured surface tensions), were 1.3 J/m² too high on average, and their differences hardly beat predicting none (1.15 against 1.26 J/m²). The work functions of 41 faces, nearly all of elements, were 0.31 eV off, and 0.11 eV too low on average. Works between other compounds, and the distance, are unchecked. About a fifth of the library was added after this comparison: most of its magnets, ordered alloys and semimetals, every crystal of over 24 atoms, and those with Pr, Nd or a noble gas.", "properties": {"work of separation": {"bar": "missed, with an error in a change of 1.18 J/m², against a bar of 0.45 and 1.44 for predicting no change", "least_change_taken_as_resolved": "1.45 J/m²"}, "contact potential": {"bar": "missed, with an error in a change of 0.41 eV, against a bar of 0.30 and 0.82 for predicting no change", "least_change_taken_as_resolved": "0.45 eV"}}}, "warnings": ["Nothing tests how far the two crystals would react in time, or whether this interface could be grown. Other faces, endings or oxygen contents can give very different values."], "caution": "Some of these results are doubtful; see the notes after them.", "substrate": {"formula": "Ba3SnO", "space_group": "Pm-3m", "lattice_lengths_A": [5.438, 5.438, 5.438], "face": "(110)", "cells_in_the_ending": 1, "outer_planes_before_relaxing": "Ba, BaSnO at 1.9 Å (the cut goes through a plane of Ba₂, and leaves it partly filled, with Ba)", "on_the_relaxed_bare_face": "each element's outermost atom lies at a depth of 0.0 Å for Ba, 1.5 Å for O and 1.8 Å for Sn", "bare_work_function_eV": 1.75}, "film": {"formula": "NbAs2", "space_group": "C2/m", "lattice_lengths_A": [9.362, 3.405, 7.82], "face": "(001)", "cells_in_the_ending": 1, "outer_planes_before_relaxing": "As, Nb at 1.9 Å, As at 2.5 Å", "on_the_relaxed_bare_face": "each element's outermost atom lies at a depth of 0.0 Å for As and 2.1 Å for Nb", "note": "The lattice lengths are the unstrained crystal's, and the bare levels the strained film's.", "bare_work_function_eV": 5.29}, "fit": "8 cells of NbAs₂(001) on 3 of Ba₃SnO(110), with [100] along [1-11], in 125.5 Å² and 141 atoms; the film is strained by +0.6% and −2.2% in the plane and +0.7% along its normal", "values": {"work_of_separation_J_per_m2": 1.98, "shortest_distance_across_A": 2.69, "contact_potential_eV": 3.54}, "standard_errors": {"contact_potential_eV": 0.06}, "definitions": {"work_of_separation_J_per_m2": "The energy to part the interface into two relaxed slabs, with the film still strained.", "shortest_distance_across_A": "The shortest distance between an atom of the substrate and one of the film.", "contact_potential_eV": "The film's work function less the substrate's, on the bare faces that join.", "standard_errors": "Rough allowances for tied endings, a field in a slab, charge in r²SCAN's bands or a semimetal's gap on the k-mesh. They aren't statistical, and leave out the method's own error."}, "search": ["the learned potential PET-MAD, with D3's dispersion, relaxed 48 placings of 3 pairs of endings, and has a work of separation of 2.01 J/m² for this one", "Ba₃SnO ends, before relaxing and in one cell of its face, in Ba, BaSnO at 1.9 Å (the cut goes through a plane of Ba₂, and leaves it partly filled, with Ba)", "NbAs₂ ends, before relaxing and in one cell of its face, in As, Nb at 1.9 Å, As at 2.5 Å"], "other_endings": ["in the same DFT with NbAs₂ ending in As, As at 0.4 Å, Nb at 2.3 Å, As at 2.9 Å, which ranks 0.81 J/m² behind: contact potential +3.25 eV and work of separation 1.14 J/m², with a bare work function of 5.00 eV for NbAs₂ and As–Ba nearest across (its joined cell's furthest atom, of Ba, moved 1.74 Å; less sure, for a rearranged joined cell, the start of a reaction or of mixing and an unsettled relaxation)", "in the same DFT with NbAs₂ ending in Nb, As at 0.6 Å, As at 2.1 Å, Nb at 2.7 Å, which ranks 1.05 J/m² behind: contact potential +2.29 eV and work of separation 0.89 J/m², with a bare work function of 4.03 eV for NbAs₂ and As–Sn nearest across (its joined cell's furthest atom, of Sn, moved 1.82 Å; less sure, for a rearranged joined cell, a rearranged bare slab, the start of a reaction or of mixing and a slab that may have changed form)"], "bonding": "shortest distance across 2.69 Å (As–Sn, the film's atom first); contacts within 1.17 times their covalent radii and 0.7 Å of both atoms' shortest: As–Sn 3.2 per nm² at 2.69–2.74 Å, As–Ba 20.7 per nm² at 3.09–3.90 Å, Nb–Ba 6.4 per nm² at 3.56–3.96 Å", "structure": {"cell_A": [[5.438, 7.69, 0.0], [-10.876, 7.69, 0.0], [0.0, 0.0, 38.4]], "symbols": "Ba Ba Sn O Ba Ba Ba Sn O Ba Ba Ba Sn O Ba Ba Ba Sn O Ba Ba Ba Sn O Ba Ba Ba Sn O Ba Ba Ba Sn O Ba Ba Ba Sn O Ba Ba Ba Sn O Ba As Nb As As Nb As As Nb As As Nb As As Nb As As Nb As As Nb As As Nb As As Nb As As Nb As As Nb As As Nb As As Nb As As Nb As As Nb As As Nb As As Nb As As Nb As As Nb As As Nb As As Nb As As Nb As As Nb As As Nb As As Nb As As Nb As As Nb As As Nb As As Nb As As Nb As As Nb As As Nb As", "substrate_atoms": 45, "positions_from_the_learned_potential_A": [[-8.16, 6.25, 6.91], [-5.44, 11.39, 8.26], [-5.44, 7.58, 8.58], [-2.72, 11.89, 8.36], [-2.72, 9.46, 10.13], [-2.72, 13.25, 10.54], [-5.44, 7.69, 12.25], [-5.44, 11.54, 12.25], [-2.72, 7.69, 12.25], [-2.8, 13.35, 14.1], [-3.12, 9.53, 14.7], [-3.96, 12.34, 17.77], [-5.63, 7.35, 16.23], [-2.63, 11.62, 15.75], [-7.74, 9.86, 17.84], [2.71, 6.25, 6.91], [-0.01, 3.7, 8.26], [-5.44, 15.27, 8.58], [2.72, 4.2, 8.36], [-8.16, 9.46, 10.13], [2.72, 5.56, 10.54], [0.0, 0.0, 12.25], [-0.0, 3.85, 12.25], [-8.16, 7.69, 12.25], [3.2, 5.65, 14.81], [-8.07, 9.75, 13.95], [0.05, 4.01, 16.15], [-10.44, 7.84, 15.92], [2.5, 3.57, 15.85], [3.01, 8.58, 17.87], [-2.72, 6.25, 6.91], [-0.01, 11.39, 8.26], [-0.0, 7.58, 8.58], [-2.72, 4.2, 8.36], [2.72, 9.46, 10.13], [-2.72, 5.56, 10.54], [-0.0, 7.69, 12.25], [0.0, 11.54, 12.25], [2.72, 7.69, 12.25], [-2.74, 5.65, 14.12], [-2.76, 1.99, 14.13], [-0.21, 11.34, 16.29], [0.04, 7.62, 15.85], [-2.76, 3.94, 15.93], [-2.85, 5.82, 17.97], [-0.91, 2.75, 31.49], [1.31, 3.01, 30.06], [-0.23, 0.83, 29.51], [-0.33, 3.58, 27.96], [2.2, 4.27, 27.36], [-0.03, 1.13, 25.48], [1.38, 3.09, 25.11], [0.51, 4.75, 23.21], [-1.03, 2.51, 22.8], [1.58, 3.34, 21.18], [0.04, 1.24, 20.66], [-0.58, 3.37, 19.18], [0.45, 7.56, 31.49], [2.67, 7.82, 30.06], [1.13, 5.64, 29.51], [1.03, 8.38, 27.96], [-1.88, 1.39, 27.36], [1.33, 5.94, 25.48], [2.74, 7.89, 25.11], [1.86, 9.54, 23.22], [0.35, 7.34, 22.54], [2.93, 8.13, 21.12], [1.38, 5.9, 20.36], [0.13, 7.15, 18.47], [-3.63, 4.67, 31.49], [-1.4, 4.93, 30.06], [-2.95, 2.76, 29.51], [-3.05, 5.5, 27.96], [-0.52, 6.2, 27.36], [-2.75, 3.05, 25.48], [-1.34, 5.01, 25.11], [-2.22, 6.69, 23.23], [-3.8, 4.54, 22.65], [-1.14, 5.29, 21.14], [-2.61, 3.14, 20.78], [1.01, 10.82, 19.06], [-2.27, 9.48, 31.49], [-0.04, 9.74, 30.06], [-1.59, 7.56, 29.51], [-1.69, 10.31, 27.96], [-4.6, 3.31, 27.36], [-1.39, 7.86, 25.48], [0.02, 9.82, 25.11], [-0.87, 11.51, 23.19], [-2.41, 9.28, 22.58], [0.08, 9.95, 21.23], [-1.35, 7.83, 20.52], [-2.21, 9.5, 18.6], [-6.35, 6.6, 31.49], [-4.12, 6.86, 30.06], [-5.66, 4.68, 29.51], [-5.77, 7.42, 27.96], [-3.24, 8.12, 27.36], [-5.47, 4.97, 25.48], [-4.06, 6.93, 25.11], [-4.94, 8.59, 23.18], [-6.52, 6.44, 22.56], [-3.88, 7.14, 21.06], [-5.49, 4.99, 20.52], [-6.55, 6.24, 18.52], [-4.99, 11.4, 31.49], [-2.76, 11.66, 30.06], [-4.3, 9.49, 29.51], [-4.41, 12.23, 27.96], [-7.32, 5.23, 27.36], [-4.11, 9.78, 25.48], [-2.7, 11.74, 25.11], [-3.55, 13.42, 23.22], [-5.08, 11.2, 22.62], [-2.6, 12.01, 21.05], [-4.1, 9.74, 20.51], [-4.51, 9.16, 17.9], [-9.07, 8.52, 31.49], [-6.84, 8.78, 30.06], [-8.38, 6.6, 29.51], [-8.49, 9.34, 27.96], [-5.96, 10.04, 27.36], [-8.19, 6.9, 25.48], [-6.77, 8.86, 25.11], [-7.62, 10.5, 23.24], [-9.14, 8.33, 22.6], [-6.65, 9.14, 21.01], [-8.23, 6.94, 20.45], [-10.09, 7.75, 18.55], [3.17, 5.64, 31.49], [-5.48, 13.59, 30.06], [-7.02, 11.41, 29.51], [3.75, 6.46, 27.96], [-10.03, 7.16, 27.36], [-6.83, 11.7, 25.48], [-5.41, 13.66, 25.11], [4.58, 7.61, 23.23], [2.99, 5.47, 22.64], [-5.23, 13.9, 21.19], [-6.82, 11.81, 20.69], [3.41, 5.39, 18.65]], "relaxed_positions_A": [[-8.16, 6.25, 6.91], [-5.44, 11.39, 8.26], [-5.44, 7.58, 8.58], [-2.72, 11.89, 8.36], [-2.72, 9.46, 10.13], [-2.72, 13.25, 10.54], [-5.44, 7.69, 12.25], [-5.44, 11.54, 12.25], [-2.72, 7.69, 12.25], [-2.77, 13.41, 14.13], [-3.1, 9.54, 14.65], [-3.99, 12.36, 17.67], [-5.66, 7.37, 16.21], [-2.6, 11.61, 15.72], [-7.75, 9.81, 17.84], [2.71, 6.25, 6.91], [-0.01, 3.7, 8.26], [-5.44, 15.27, 8.58], [2.72, 4.2, 8.36], [-8.16, 9.46, 10.13], [2.72, 5.56, 10.54], [0.0, 0.0, 12.25], [0.0, 3.85, 12.25], [-8.16, 7.69, 12.25], [3.19, 5.65, 14.81], [-8.06, 9.74, 13.99], [0.05, 4.02, 16.18], [-10.46, 7.91, 15.89], [2.52, 3.59, 15.87], [2.99, 8.5, 17.89], [-2.72, 6.25, 6.91], [-0.01, 11.39, 8.26], [-0.0, 7.58, 8.58], [-2.72, 4.2, 8.36], [2.72, 9.46, 10.13], [-2.72, 5.56, 10.54], [0.0, 7.69, 12.25], [0.0, 11.54, 12.25], [2.72, 7.69, 12.25], [-2.75, 5.68, 14.15], [-2.73, 1.98, 14.16], [-0.18, 11.35, 16.27], [0.03, 7.63, 15.87], [-2.76, 3.96, 15.9], [-2.92, 5.89, 17.98], [-0.92, 2.74, 31.52], [1.3, 3.0, 30.09], [-0.24, 0.82, 29.54], [-0.34, 3.56, 27.99], [2.19, 4.26, 27.39], [-0.04, 1.12, 25.51], [1.37, 3.08, 25.14], [0.5, 4.75, 23.23], [-1.01, 2.51, 22.82], [1.57, 3.32, 21.22], [0.02, 1.21, 20.68], [-0.56, 3.29, 19.18], [0.44, 7.55, 31.52], [2.66, 7.81, 30.09], [1.12, 5.63, 29.54], [1.01, 8.37, 27.99], [-1.89, 1.38, 27.39], [1.32, 5.92, 25.51], [2.73, 7.88, 25.14], [1.88, 9.53, 23.23], [0.34, 7.35, 22.57], [2.91, 8.11, 21.18], [1.33, 5.87, 20.45], [0.07, 7.11, 18.5], [-3.64, 4.66, 31.52], [-1.42, 4.92, 30.09], [-2.96, 2.74, 29.54], [-3.06, 5.49, 27.99], [-0.53, 6.18, 27.39], [-2.76, 3.04, 25.51], [-1.35, 5.0, 25.14], [-2.23, 6.69, 23.26], [-3.81, 4.52, 22.65], [-1.18, 5.3, 21.16], [-2.59, 3.11, 20.79], [1.06, 10.86, 19.06], [-2.28, 9.47, 31.52], [-0.06, 9.73, 30.09], [-1.6, 7.55, 29.54], [-1.7, 10.29, 27.99], [-4.61, 3.3, 27.39], [-1.4, 7.85, 25.51], [0.01, 9.8, 25.14], [-0.89, 11.5, 23.23], [-2.43, 9.29, 22.61], [0.09, 9.97, 21.21], [-1.37, 7.82, 20.56], [-2.18, 9.57, 18.68], [-6.36, 6.58, 31.52], [-4.14, 6.84, 30.09], [-5.68, 4.67, 29.54], [-5.78, 7.41, 27.99], [-3.25, 8.11, 27.39], [-5.48, 4.96, 25.51], [-4.07, 6.92, 25.14], [-4.95, 8.59, 23.2], [-6.53, 6.42, 22.56], [-3.92, 7.11, 21.14], [-5.6, 4.96, 20.52], [-6.56, 6.25, 18.52], [-5.0, 11.39, 31.52], [-2.78, 11.65, 30.09], [-4.32, 9.47, 29.54], [-4.42, 12.22, 27.99], [-7.33, 5.22, 27.39], [-4.12, 9.77, 25.51], [-2.71, 11.73, 25.14], [-3.57, 13.4, 23.24], [-5.1, 11.19, 22.63], [-2.64, 11.96, 21.14], [-4.11, 9.69, 20.5], [-4.46, 9.2, 17.86], [-9.08, 8.51, 31.52], [-6.86, 8.77, 30.09], [-8.4, 6.59, 29.54], [-8.5, 9.33, 27.99], [-5.97, 10.03, 27.39], [-8.2, 6.88, 25.51], [-6.79, 8.84, 25.14], [-7.63, 10.51, 23.25], [-9.16, 8.31, 22.64], [-6.67, 9.08, 21.05], [-8.27, 6.89, 20.47], [-10.1, 7.7, 18.56], [3.16, 5.62, 31.52], [-5.5, 13.57, 30.09], [-7.04, 11.4, 29.54], [3.73, 6.45, 27.99], [-10.05, 7.14, 27.39], [-6.84, 11.69, 25.51], [-5.43, 13.65, 25.14], [4.58, 7.61, 23.25], [3.0, 5.46, 22.65], [-5.28, 13.86, 21.22], [-6.85, 11.75, 20.68], [3.35, 5.38, 18.7]], "largest_force_eV_per_A": 0.055}, "notes_on_the_results": {"warnings": ["Ba₃SnO has few states at its Fermi level, which its faces, strain or doping can therefore move, and it's calculated without spin–orbit coupling. On this k-mesh its slab shows a gap of 0.11 eV, within which that level is unsure, and the standard errors allow half of it.", "NbAs₂ has few states at its Fermi level, which its faces, strain or doping can therefore move, and it's calculated without spin–orbit coupling.", "The joined cell has rearranged, moving an atom of Ba in Ba₃SnO by 4.1 Å and an atom of As in NbAs₂ by 2.4 Å, and another search could end elsewhere.", "The crystals have begun to react or mix, and the values include that. These atoms have lost at least half of their shortest bonds to their own crystal, and are bonded to the other: 2 Ba of Ba₃SnO (from O to As).", "In the joined cell, through much of the slab of Ba₃SnO, some distances between neighbours have changed by about 0.5 Å beyond any strain, so it may no longer have the structure that is named.", "Alone, the slab of NbAs₂ has rearranged, moving an atom of As by 2.4 Å. Its bare levels are that slab's, and the work is measured against it."]}, "run_times": ["structure search with the learned potential PET-MAD and D3 (141 atoms): 273 s on 16 vCPUs (Intel Xeon).", "r²SCAN+rVV10 relaxation of a slab in our DFT code, 5 runs (96 to 141 atoms): 239 to 1,804 s each on 16 vCPUs (Intel Xeon).", "r²SCAN+rVV10 single point of a slab in our DFT code, 2 runs (141 atoms): 327 to 372 s each on 60 vCPUs (AMD EPYC).", "r²SCAN+rVV10 relaxation of a slab in our DFT code, 4 runs (45 to 141 atoms): 234 to 4,221 s each on 16 vCPUs (Intel Xeon).", "r²SCAN+rVV10 single point of a slab in our DFT code (45 atoms): 379 s on 16 vCPUs (Intel Xeon).", "r²SCAN+rVV10 single point of a slab in our DFT code, 3 runs (96 atoms): 354 to 541 s each on 16 vCPUs (Intel Xeon).", "r²SCAN+rVV10 single point of a slab in our DFT code (141 atoms): 2,111 s on 60 vCPUs (AMD EPYC)."]}